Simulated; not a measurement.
{"material": "amorphous As₃₁Sb₂₈Si₇Se₃₄", "family": "infrared chalcogenide glasses", "design": {"base": "Se", "second": "Sb", "second_percent": 28, "third": "As", "third_percent": 31, "fourth": "Si", "fourth_percent": 7}, "nominal_atomic_percent": {"As": 31.0, "Sb": 28.0, "Se": 34.0, "Si": 7.0}, "method": "One cell of this glass, which learned potentials quenched from the melt and DFT then relaxed. One cell's values scatter about the glass's. The melts were cooled under a load, which was chosen to bring six trial glasses near their measured densities. So fast a quench leaves more disorder than a real glass has, and the composition may really crystallise or unmix. VASP then calculated the cells in r²SCAN+rVV10 at one k-point, without spin. A cell counts as relaxed if no force is over 0.15 eV/Å. A learned potential proposes how the ions follow a strain or a field, and directions in which it slides are pinned. That can leave one cell's modulus a fifth too high. The moduli are Voigt's averages, an upper bound. Neighbours are counted within 0.4 Å of the sum of their covalent radii but not across four-membered rings, and their means are over the atoms. The mean bond length averages each kind of bond's median. The formation energy is from the elements' crystals and molecules, whose runs had their own cutoff and k-meshes, with no correction. The electrons' responses are plain r²SCAN's. The spectrum is of independent electrons on a finer mesh, with the empty bands raised by HSE06's shift. Tauc's line is fitted where α is 100,000 to 400,000 per cm. The index is at 1550 nm, from that spectrum alone. The index leaves out the defects' absorption, below the Tauc gap or under 0.25 eV in r²SCAN. A nearly gapless cell's index can be a fifth from the others'.", "check_against_measurements": {"summary": "Against measurements on chalcogenide films and glasses, this method's mean error, and its root-mean-square error in a change, were: density 3% low and 4% (32 cases, and 1 with no value); Young's modulus 14% low and 20% (32 cases); index 7% high and 11% (18 cases); dielectric constant κ 4% high and 24% (8 cases, and 2 with no value); Tauc gap 22% low and 29% (27 cases). Over amorphous materials of all sorts, they were 1% high and 2% for 50 bond lengths, and 1% high and 13% for 53 coordination numbers. Between like materials the Tauc gap did no better than predicting no change. There were too few cases to judge dielectric constant κ. No formation energy or thermal conductivity was compared.", "properties": {"density": {"bar": "met", "least_change_taken_as_resolved": "10%"}, "Young's modulus": {"bar": "missed, with an error in a change of 20%, against a bar of 13% and 44% for predicting no change", "least_change_taken_as_resolved": "22%"}, "refractive index": {"bar": "missed, with an error in a change of 11%, against a bar of 3.5% and 22% for predicting no change", "least_change_taken_as_resolved": "13%"}, "mean bond length": {"bar": "missed, with an error in a change of 2.7% among films, against a bar of 2% and 22% for predicting no change", "least_change_taken_as_resolved": "4%"}, "mean coordination number": {"bar": "missed, with an error in a change of 13% (15% among films), against a bar of 10% and 69% for predicting no change", "least_change_taken_as_resolved": "17%"}}, "failed": {"Tauc gap, between like materials": "an error in a change of 29%, against a bar of 9% and 24% for predicting no change"}}, "atoms_in_the_cell": {"As": 30, "Sb": 28, "Se": 33, "Si": 7}, "density_g_per_cm3": 4.917, "youngs_modulus_gpa": 21.124, "mean_coordination": 2.796, "mean_bond_length_angstrom": 2.579, "formation_energy_ev_per_atom": -0.063, "bulk_modulus_gpa": 17.07, "shear_modulus_gpa": 8.164, "failures": [], "structure_from_the_learned_potential": {"cubic_cell_side_angstrom": 14.167, "positions_angstrom": {"As": [[13.116, 3.892, 1.797], [8.36, 8.173, 13.176], [9.676, 6.57, 7.404], [7.111, 4.033, 8.588], [4.656, 13.199, 4.256], [6.376, 8.027, 8.253], [12.11, 13.03, 7.625], [0.436, 6.371, 13.527], [0.767, 0.758, 10.241], [13.261, 1.443, 1.976], [10.924, 11.503, 4.387], [12.935, 12.701, 5.324], [1.209, 4.233, 2.579], [5.885, 14.138, 8.581], [10.623, 10.01, 7.919], [7.014, 5.661, 10.427], [8.794, 12.16, 10.079], [13.889, 10.474, 5.924], [8.583, 9.903, 0.705], [0.51, 10.09, 3.627], [12.004, 8.929, 1.197], [5.852, 5.769, 7.239], [12.791, 11.045, 8.903], [6.74, 0.309, 12.57], [8.436, 7.422, 9.418], [10.785, 10.444, 13.813], [11.616, 9.504, 5.673], [4.638, 11.188, 10.719], [7.045, 6.543, 5.177], [7.465, 8.794, 6.16]], "Sb": [[12.655, 11.275, 2.297], [12.38, 0.771, 9.498], [4.762, 6.979, 3.716], [8.623, 1.205, 0.201], [7.974, 0.573, 10.198], [10.347, 9.013, 11.514], [11.63, 2.159, 5.191], [1.141, 7.702, 9.424], [4.112, 13.823, 10.558], [6.471, 11.507, 8.783], [14.002, 10.829, 12.884], [13.666, 7.631, 3.368], [5.365, 13.996, 1.754], [4.52, 3.483, 0.869], [2.571, 5.282, 12.108], [1.685, 12.537, 9.472], [3.395, 7.597, 6.263], [7.435, 5.868, 0.488], [5.918, 2.833, 12.574], [9.461, 4.473, 3.789], [12.877, 0.85, 13.504], [0.999, 4.311, 5.203], [9.811, 8.376, 2.602], [8.42, 4.345, 12.339], [6.506, 11.316, 12.519], [1.694, 6.722, 1.706], [1.802, 1.488, 1.815], [9.501, 12.389, 7.468]], "Se": [[9.396, 2.417, 6.611], [13.445, 2.499, 7.597], [3.278, 7.502, 10.752], [10.51, 13.896, 13.425], [6.67, 12.123, 5.015], [4.416, 5.865, 13.949], [4.874, 11.629, 0.535], [0.814, 7.026, 5.626], [9.995, 5.903, 1.512], [4.411, 3.148, 10.676], [1.616, 2.67, 13.358], [3.684, 10.19, 6.239], [3.125, 2.384, 7.768], [7.88, 13.55, 1.942], [12.1, 12.255, 10.841], [6.223, 8.716, 12.318], [1.928, 12.807, 2.218], [11.909, 6.969, 8.183], [13.684, 8.996, 11.044], [5.448, 9.363, 3.035], [5.434, 1.25, 4.87], [6.797, 3.72, 2.082], [0.104, 5.292, 10.057], [3.641, 4.276, 4.828], [10.101, 2.172, 2.922], [10.779, 3.799, 9.751], [11.139, 6.511, 12.049], [12.233, 3.232, 12.655], [1.532, 1.286, 4.614], [1.467, 13.364, 6.992], [1.855, 9.611, 0.054], [1.662, 12.812, 12.711], [11.856, 4.753, 5.021]], "Si": [[1.164, 1.235, 7.992], [9.389, 4.274, 7.984], [11.999, 5.728, 10.074], [5.714, 10.06, 5.174], [3.437, 2.125, 5.51], [2.538, 11.743, 0.354], [14.03, 4.079, 13.822]]}}, "structure_relaxed_by_dft": {"cubic_cell_side_angstrom": 14.19, "positions_angstrom": {"As": [[13.175, 3.839, 1.928], [8.426, 8.189, 13.22], [9.714, 6.567, 7.419], [7.139, 4.042, 8.658], [4.69, 13.205, 4.178], [6.43, 8.102, 8.323], [11.996, 13.058, 7.591], [0.382, 6.408, 13.635], [0.716, 0.654, 10.262], [13.379, 1.381, 1.998], [10.918, 11.545, 4.343], [12.97, 12.679, 5.323], [1.256, 4.249, 2.682], [5.895, 0.118, 8.642], [10.479, 10.039, 7.867], [7.04, 5.709, 10.454], [8.722, 12.141, 9.999], [13.839, 10.425, 5.947], [8.625, 9.973, 0.675], [0.377, 9.966, 3.636], [12.077, 8.881, 1.169], [5.867, 5.789, 7.368], [12.637, 11.049, 8.864], [6.759, 0.345, 12.629], [8.526, 7.445, 9.451], [10.612, 10.714, 13.665], [11.531, 9.503, 5.634], [4.647, 11.299, 10.775], [7.128, 6.483, 5.309], [7.492, 8.801, 6.176]], "Sb": [[12.625, 11.256, 2.257], [12.325, 0.679, 9.554], [4.918, 6.86, 3.733], [8.651, 1.279, 0.231], [8.036, 0.563, 10.264], [10.363, 9.156, 11.567], [11.625, 2.146, 5.268], [1.102, 7.738, 9.484], [4.105, 13.929, 10.603], [6.342, 11.616, 8.711], [14.003, 10.788, 12.994], [13.354, 7.623, 3.278], [5.395, 14.031, 1.687], [4.446, 3.563, 0.871], [2.541, 5.385, 12.179], [1.734, 12.497, 9.505], [3.604, 7.636, 6.271], [7.458, 5.889, 0.498], [5.892, 2.873, 12.589], [9.476, 4.403, 3.754], [12.96, 0.863, 13.54], [1.124, 4.51, 5.331], [9.895, 8.381, 2.536], [8.419, 4.378, 12.349], [6.585, 11.332, 12.541], [1.54, 6.769, 1.84], [1.888, 1.408, 1.904], [9.39, 12.455, 7.389]], "Se": [[9.348, 2.438, 6.641], [13.431, 2.433, 7.656], [3.298, 7.527, 10.709], [10.566, 13.988, 13.5], [6.726, 12.108, 4.858], [4.414, 5.966, 14.032], [4.902, 11.63, 0.551], [1.099, 7.144, 5.617], [10.011, 5.878, 1.503], [4.408, 3.254, 10.671], [1.685, 2.759, 13.439], [3.682, 10.228, 5.954], [3.066, 2.285, 7.788], [7.891, 13.612, 1.938], [11.96, 12.253, 10.826], [6.271, 8.753, 12.29], [1.939, 12.781, 2.197], [11.972, 6.987, 8.152], [13.636, 9.089, 11.091], [5.697, 9.175, 2.945], [5.47, 1.202, 4.912], [6.778, 3.74, 2.064], [0.128, 5.323, 10.115], [3.736, 4.242, 4.91], [10.214, 2.109, 2.908], [10.881, 3.793, 9.75], [11.124, 6.539, 12.021], [12.309, 3.246, 12.749], [1.572, 1.213, 4.611], [1.452, 13.279, 7.005], [1.91, 9.602, 0.025], [1.645, 12.791, 12.706], [11.845, 4.727, 5.031]], "Si": [[1.095, 1.132, 7.995], [9.434, 4.275, 8.044], [12.03, 5.781, 10.082], [5.778, 10.03, 5.054], [3.452, 2.068, 5.533], [2.587, 11.746, 0.309], [14.077, 4.11, 13.956]]}}, "run_times": ["melt and quench on a learned NEP in LAMMPS, and an anneal on PET-MAD-S 1.6, 6 runs (98 to 102 atoms): 1,476 to 1,625 s each on 4 vCPUs (AMD EPYC).", "r²SCAN+rVV10 relaxation in VASP, 6 runs (98 to 102 atoms): 451 to 1,785 s each on 16 vCPUs (AMD EPYC, Intel Xeon).", "r²SCAN response to a field in VASP, with no result: 8,598 s on 16 vCPUs (AMD EPYC).", "r²SCAN+rVV10 elastic constants in VASP, 6 runs (98 to 102 atoms): 693 to 1,774 s each on 16 vCPUs (AMD EPYC, Intel Xeon).", "HSE06 levels in VASP, 4 runs (98 to 102 atoms): 114 to 225 s each on 16 vCPUs (AMD EPYC, Intel Xeon).", "r²SCAN optical spectrum in VASP, 4 runs (98 to 102 atoms): 529 to 780 s each on 16 vCPUs (AMD EPYC).", "r²SCAN response to a field in VASP, 3 runs (98 to 102 atoms): 1,682 to 3,262 s each on 16 vCPUs (AMD EPYC, Intel Xeon).", "r²SCAN+rVV10 force constants in VASP, 2 runs (98 to 102 atoms): 382 to 912 s each on 16 vCPUs (AMD EPYC, Intel Xeon)."]}